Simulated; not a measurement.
{"step": "a step that breaks Ga6–O213, Zn55–O95, Zn59–O95 and O211–H246 and forms Ga6–O81 and O95–H246, which the search gave in place of O–H → H on another O, sought towards the channel's middle, in a cell of charge +1", "site": "one of the stack's own O atoms", "place": "1.5 Å into the amorphous SiO₂ from interface 2, amorphous InGaZnO₄ over amorphous SiO₂", "stack": "amorphous SiO₂ on amorphous InGaZnO₄", "model": "The clean cell has 245 atoms and is 11.0 × 11.0 Å in the plane. It repeats 14 Å of amorphous InGaZnO₄ and 12 Å of amorphous SiO₂, with no vacuum. The periodic stack has 14 Å of amorphous InGaZnO₄ and 12 Å of amorphous SiO₂, with two abrupt interfaces and no hydrogen. Both glasses were melted and quenched together, with walls to keep their cations from mixing, on the learned potential NEP89, and then annealed on the learned potential PET-MAD, while a restraint kept the layers from polarising along the normal. This one was chosen from 8 that r²SCAN relaxed, by their energies, gaps, built-in fields and odd coordinations. r²SCAN aged it by keeping whichever of 644 local disturbances lowered it, and relaxed its atoms and its period at a fixed area. The disorder of so small a cell leaves a built-in field of about 0.6 V/nm in the amorphous SiO₂, in r²SCAN. It is one model of many possible local structures.", "method": "Plane-wave PAW DFT in our DFT code, with waves that fade out about a cutoff of 510 eV and end at 561, the one k-point (¼, ¼, ¼) and 0.01 eV of Gaussian smearing. A model of springs sketched routes for this step, with its possible partners and the sides from which they meet. PET-MAD and another learned potential followed those, and proposed 3 routes. The meta-GGA r²SCAN took a single point at each one's top, and relaxed the ends of each, with all atoms free in a fixed lattice. It ran a climbing-image nudged elastic band of five inner images on 1 of them. The screened hybrid HSE06 then relaxed that route's ends and band again. The values in the double range-separated hybrid HISS are single points on HSE06's structures. A charge's periodic images are removed by this study's own solution of Komsa and Pasquarello's model for layered dielectrics. A band edge is the bulk's in the same functional, lined up by the potential in its layer. Every functional's start, top and end were solved with a search for lower electronic states. This is one step at one site of one model, and another mechanism can be lower. The energies have no vibrations, tunnelling or temperature.", "known_errors": "Against 10 measured activation energies of H₂'s reaction with dangling bonds and of the H's loss, with zero-point terms, HSE06 was 0.35 eV off on average (16% of their size). That missed our marks, but beat predicting no change between like cases. The others' mean misses were: HISS 0.36 eV (17%), r²SCAN 0.39 eV (18%). At the Si and Ge of a channel, its barriers counted from H₂ in the gas were on average 0.33 eV too low (21%), and its energies to free an H atom 0.48 eV too high (18%). Some of the measured barriers count from H₂ dissolved in the oxide, which could move that first error by 0.1 eV (6%) either way. Those are all in Si, SiGe, SiC or SiO₂, and no other material's, passivant's or step's energy was checked. In 162 cases drawn at random, a wider search from another seed found a top over 0.1 eV lower in r²SCAN for 11, by up to 1.05 eV (65% of its barrier). In 124 cases, VASP's r²SCAN barrier on the same structures differed by 0.01 eV on average (0.9%).", "notes": ["The path was begun for the named step, so a more direct one between these ends can be much lower.", "In HSE06 and r²SCAN the step between the relaxed ends differs from its name, as O211–H246 also breaks, O99–H246 is parted at both ends, O95–H246 also forms and O222–H246 is parted at both ends.", "In HSE06 and r²SCAN the program warned that an end may lie above its minimum, which would make the barrier from it too low.", "In HSE06 the path passes a well of at least 1.06 eV, so it is more than one step, and only one of its tops was climbed.", "In HSE06 the path dips at least 0.16 eV under its start on that side of the top, so the barrier from that dip is higher.", "In r²SCAN the path passes a well of at least 0.82 eV, so it is more than one step, and only one of its tops was climbed.", "The two paths differ in whether Ga6–O213 and Ga6–O81 change, so some of the functionals' spread may come from that."], "conventions": "The reaction energy is the end's less the start's. Each is this route's own local minimum, with the reactants or the products side by side, and their lowest form can lie well under it. Atoms keep their numbers in the clean stack, but for added ones and the site's own H, which follow those, and z runs across the layers. Each near atom is given in one periodic image, so a bond may cross the cell's edge. An IAO charge is an atom's charge in our DFT code's intrinsic atomic orbitals. This thin cell's gap is wider than the bulk's, so it can hold a carrier on atoms that it would leave in a thick layer.", "bonds_in_HSE06": {"broken": ["Ga6–O213", "Zn55–O95", "Zn59–O95", "O211–H246"], "formed": ["Ga6–O81", "O95–H246"]}, "barrier_eV": {"HSE06": 1.16, "HISS": 1.2, "r²SCAN": 1.09}, "reverse_barrier_eV": {"HSE06": 1.03, "HISS": 1.09, "r²SCAN": 0.97}, "reaction_energy_eV": {"HSE06": 0.14, "HISS": 0.12, "r²SCAN": 0.12}, "agreement_of_the_functionals": {"spread_of_the_barrier": "0.11 eV, or 9% of HSE06's barrier", "all_give_the_reaction_energy_one_sign": true}, "paths": {"HSE06": {"distance_along_it_angstrom": [0.0, 2.06, 3.79, 6.09, 7.86, 9.35, 10.64], "uncorrected_energy_eV": [0.0, 0.9, -0.16, 0.88, 1.23, 0.79, 0.23], "lengths_angstrom": {"Ga6–O81": [2.77, 2.1, 2.04, 2.03, 2.06, 2.09, 2.07], "Ga6–O213": [2.28, 2.57, 2.57, 2.77, 2.77, 2.7, 2.59], "Zn55–O95": [2.12, 2.12, 2.12, 2.2, 2.17, 2.75, 2.74], "Zn59–O95": [2.13, 2.03, 1.97, 1.95, 2.08, 2.23, 3.13], "O95–H246": [4.98, 4.59, 4.48, 2.89, 2.36, 1.53, 0.99], "O99–H246": [2.02, 1.01, 0.97, 1.48, 2.2, 2.82, 3.23], "O211–H246": [0.97, 1.76, 1.97, 3.23, 3.22, 3.88, 4.25], "O222–H246": [3.49, 2.85, 2.86, 1.03, 0.96, 1.03, 1.67]}}, "r²SCAN": {"distance_along_it_angstrom": [0.0, 1.95, 3.58, 5.61, 7.41, 8.96, 10.35], "uncorrected_energy_eV": [0.0, 0.87, 0.04, 0.73, 1.16, 0.75, 0.22], "lengths_angstrom": {"Zn55–O95": [2.12, 2.11, 2.14, 2.21, 2.17, 2.74, 2.67], "Zn59–O95": [2.12, 2.01, 1.95, 1.95, 2.08, 2.2, 3.15], "O95–H246": [4.95, 4.6, 3.94, 2.66, 2.37, 1.55, 0.99], "O99–H246": [2.03, 0.99, 0.96, 1.71, 2.23, 2.84, 3.29], "O211–H246": [0.98, 1.93, 2.34, 3.3, 3.19, 3.85, 4.28], "O222–H246": [3.4, 2.78, 2.25, 0.99, 0.97, 1.03, 1.69]}}}, "hydrogen's_vibrations_in_r²SCAN": {"moving_atoms_with_all_others_held": ["H246"], "harmonic_modes_per_cm": {"start": [546, 1042, 3443], "top": [516, 1053, 3617], "end": [883, 1165, 3103]}, "note": "The top's unstable mode needs atoms that are held here, so it isn't among these, and the top's zero-point term keeps a mode too many.", "zero_point_energy_to_add_eV": {"barrier": {"H": 0.01, "D": 0.007}, "reverse_barrier": {"H": 0.002, "D": 0.001}, "reaction_energy": {"H": 0.007, "D": 0.005}}}, "rates": {"about": "Estimates as (kT/h) exp(−barrier/kT), with any zero-point term above, and with no entropy or tunnelling. They are for atoms that already lie as at that end, so the supply of a reactant isn't in them. A barrier under 0.15 eV has none, nor has a path with no top between its ends, or an end that is held or that lies over a dip. The isotope ratio is from the harmonic partition functions of the modes above. An error of 0.1 eV is a factor of 18 at 125 °C, and of 6 at 400 °C.", "forward at 125 °C": {"log10_per_second": {"r²SCAN": -1.0}, "rate_over_that_with_D_for_every_moving_H": 0.9}, "forward at 400 °C": {"log10_per_second": {"r²SCAN": 4.9}, "rate_over_that_with_D_for_every_moving_H": 0.9}, "reverse at 125 °C": {"log10_per_second": {"HSE06": -0.1, "HISS": -0.9, "r²SCAN": 0.6}, "spread_in_decades": 1.5, "rate_over_that_with_D_for_every_moving_H": 0.9}, "reverse at 400 °C": {"log10_per_second": {"HSE06": 5.4, "HISS": 5.0, "r²SCAN": 5.9}, "spread_in_decades": 0.9, "rate_over_that_with_D_for_every_moving_H": 0.9}}, "electrons_in_HSE06": {"gap of amorphous InGaZnO₄, eV": 2.62, "start": {"iao_charges": {"H246": 0.42, "O99": -0.91, "O222": -0.99}}, "top": {"iao_charges": {"H246": 0.4, "O99": -0.91, "O222": -0.8}}, "end": {"iao_charges": {"H246": 0.36, "O99": -0.9, "O222": -0.98}}}, "ends_in_HSE06": {"start": [{"atom": "H246", "bonds_angstrom": {"O211": 0.971}}, {"atom": "O99", "bonds_angstrom": {"Si154": 1.633, "Si152": 1.652}, "bond_angles_degrees": [133.6]}, {"atom": "O222", "bonds_angstrom": {"Si152": 1.619, "Zn59": 2.06, "In29": 2.117}, "bond_angles_degrees": [94.9, 131.4, 131.4]}], "end": [{"atom": "H246", "bonds_angstrom": {"O95": 0.987}}, {"atom": "O99", "bonds_angstrom": {"Si154": 1.614, "Si152": 1.624}, "bond_angles_degrees": [139.0]}, {"atom": "O222", "bonds_angstrom": {"Si152": 1.65, "Zn59": 2.105, "In29": 2.196}, "bond_angles_degrees": [91.9, 126.0, 126.6]}]}, "near_atoms_in_HSE06_angstrom": {"start": {"H246": [-1.67, -1.97, -1.25], "O222": [1.17, -0.43, 0.05], "Si152": [1.13, -0.53, -1.56], "O99": [-0.45, -0.56, -2.03], "O95": [0.02, 1.82, 1.5], "Zn59": [1.97, 1.0, 1.31], "In29": [0.97, -1.9, 1.56], "Ga15": [-1.31, 0.67, 2.2], "O218": [-0.61, -0.97, 2.56], "Si154": [-1.54, 0.61, -2.39], "O71": [-1.19, 2.08, -1.79], "Zn42": [-0.66, 2.96, -0.01], "O217": [1.8, 0.78, -2.26], "O211": [-2.39, -2.26, -0.67], "Zn43": [-3.4, -0.58, -0.08], "O138": [-2.98, 0.35, -1.68], "O118": [1.8, -1.99, -1.94], "O90": [3.54, 0.96, -0.19], "O119": [2.1, -0.36, 2.77], "O213": [1.06, -3.47, 0.12], "O93": [-1.89, 0.55, -3.97], "Zn55": [-0.18, 2.99, 3.26], "Si156": [-2.92, -3.84, -0.74], "O126": [0.81, 1.84, -4.34], "O81": [-2.39, -4.62, 0.53], "Ga6": [0.2, -5.21, 1.32], "O195": [-2.38, -4.56, -2.07]}, "top, those over 0.1 Å from the start": {"H246": [0.0, 0.0, 0.0], "O222": [0.94, -0.22, 0.03], "Si152": [1.44, -0.29, -1.62], "O99": [-0.12, -0.3, -2.18], "Zn59": [1.87, 1.06, 1.48], "In29": [0.93, -1.92, 1.65], "Ga15": [-1.42, 0.7, 2.22], "Si154": [-1.38, 0.69, -2.43], "O71": [-1.14, 2.18, -1.83], "Zn42": [-0.71, 3.0, -0.1], "O217": [2.02, 1.12, -2.18], "O211": [-2.19, -2.35, -0.3], "Zn43": [-3.16, -0.78, -0.12], "O138": [-2.8, 0.35, -1.64], "O118": [2.08, -1.77, -1.91], "O90": [3.35, 0.17, -0.25], "O213": [1.33, -3.21, 0.15], "Zn55": [-0.31, 2.97, 3.32], "Si156": [-2.66, -3.82, -0.6], "O126": [0.92, 1.93, -4.35], "O81": [-2.02, -4.86, 0.51], "Ga6": [-0.16, -5.25, 1.3], "O195": [-2.28, -4.5, -2.01]}, "end, those over 0.1 Å from the start": {"H246": [0.25, 0.96, 0.73], "O222": [1.18, -0.27, 0.09], "Si152": [1.27, -0.41, -1.56], "O99": [-0.24, -0.43, -2.14], "O95": [-0.29, 1.66, 1.18], "Zn59": [2.64, 0.6, 1.33], "In29": [0.81, -1.88, 1.52], "Ga15": [-1.53, 0.68, 2.21], "O218": [-0.72, -0.92, 2.56], "Si154": [-1.44, 0.6, -2.46], "O71": [-1.17, 2.14, -1.96], "Zn42": [-0.69, 3.05, -0.26], "O217": [1.96, 0.93, -2.19], "O211": [-2.22, -2.35, -0.26], "Zn43": [-3.14, -0.75, -0.1], "O138": [-2.84, 0.32, -1.65], "O118": [2.02, -1.85, -1.86], "O90": [3.72, 0.79, -0.23], "O119": [2.0, -0.45, 2.78], "O213": [1.18, -3.34, 0.13], "Zn55": [-0.35, 3.05, 3.53], "Si156": [-2.67, -3.82, -0.59], "O126": [0.93, 1.85, -4.34], "O81": [-2.02, -4.87, 0.5], "Ga6": [-0.14, -5.25, 1.28], "O195": [-2.31, -4.49, -2.02]}}, "other_routes_in_r²SCAN": ["Its start relaxed to the end's bonds, or most of the way.", "Its start relaxed to the end's bonds, or most of the way."], "run_times": ["r²SCAN relaxation in our DFT code (245 atoms): 102 s on 16 vCPUs (AMD EPYC).", "r²SCAN single point with a search for lower states in our DFT code, 4 runs (245 to 246 atoms): 120 to 133 s each on 16 vCPUs (AMD EPYC).", "sketches of the reaction's routes from a model of springs: 4 s on 2 vCPUs (AMD EPYC).", "searches for saddles and their ends with a learned potential, and not DFT (246 atoms): 14 s on one shared H100.", "r²SCAN single point in our DFT code, 3 runs (246 atoms): 30 to 57 s each on 16 vCPUs (AMD EPYC).", "r²SCAN relaxation of a reaction's end in our DFT code, 6 runs (246 atoms): 72 to 198 s each on 16 vCPUs (AMD EPYC, Intel Xeon).", "search of the reaction's routes with the learned potential PET-MAD (246 atoms): 866 s on 16 vCPUs (AMD EPYC).", "r²SCAN elastic band in our DFT code (246 atoms): 1,021 s on 16 vCPUs (AMD EPYC).", "HSE06 relaxation in our DFT code (245 atoms): 22 s on one H200.", "HSE06 single point with a search for lower states in our DFT code, 4 runs (245 to 246 atoms): 34 to 40 s each on one H200.", "HSE06 relaxation of a reaction's end in our DFT code, 2 runs (246 atoms): 17 to 23 s each on one H200.", "HSE06 elastic band in our DFT code (246 atoms): 112 s on one H200.", "HISS single point with a search for lower states in our DFT code, 3 runs (245 to 246 atoms): 55 to 61 s each on one H200.", "HISS single point with a search for lower states in our DFT code (246 atoms): 55 s on one H100.", "r²SCAN displacements of hydrogen in our DFT code, 3 runs (246 atoms): 133 to 139 s each on 16 vCPUs (AMD EPYC)."]}